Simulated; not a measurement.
{"formula": "LiAgBi2S4", "space_group": "P2/m", "property": "effective masses", "method": {"name": "r²SCAN without spin–orbit coupling or phonons, as the bare bands' conductivity masses, averaged over each edge's carriers at 300 K", "program": "The DFT code and BoltzTraP2 26.3.1", "known_error": "Without spin–orbit coupling, masses in compounds of Tl, Pb, Bi, Po or At can be far off, and in our tests on two lead chalcogenides were about four times the measured ones or more."}, "notes": ["A carrier's mass is the harmonic mean over directions.", "The distance to the next band is the least at one k-point, among the states within 0.1 eV of the edge.", "Spin–orbit coupling on its heavy atoms can change the masses markedly.", "Coordinates of k are in the reciprocal axes of the conventional cell.", "The remaining notes are on the crystal's structure and ground state.", "r²SCAN puts Cu's and Ag's filled d levels too high, so such a compound's gap is typically 0.6 to 1.1 eV too narrow, and can close.", "With spin–orbit coupling a gap in r²SCAN is usually too narrow, so it needn't be nearer the real one than the gap without."], "values": {"electron_mass_mₑ": 0.27, "electron_masses_by_direction_mₑ": {"along b": 0.19, "along c": 0.2, "normal to the bc plane": 1.6}, "electron_density_of_states_mass_mₑ": 0.37, "effective_density_of_conduction_states_at_300_K_per_cm3": 5.7e+18, "conduction_bottom_at": "zone-boundary point k = (0.5, 0, 0)", "distance_to_the_next_conduction_band_eV": 0.68, "hole_mass_mₑ": 0.35, "hole_masses_by_direction_mₑ": {"along [10−1]": 0.16, "at 3° from [101]": 0.76, "along b": 1.3}, "hole_density_of_states_mass_mₑ": 0.53, "effective_density_of_valence_states_at_300_K_per_cm3": 9.8e+18, "valence_top_at": "zone-boundary point k = (0, 0.5, 0)", "distance_to_the_next_valence_band_eV": 0.64}, "structure": {"cell": {"a": 6.781, "b": 3.995, "c": 6.927, "beta": 110.18}, "sites": [["Li", "1a", 0, 0, 0], ["Ag", "1f", 0, 0.5, 0.5], ["Bi", "1e", 0.5, 0.5, 0], ["Bi", "1g", 0.5, 0, 0.5], ["S", "2m", 0.2418, 0, 0.7474], ["S", "2n", 0.2421, 0.5, 0.2447]], "relaxed_in": "r²SCAN", "starting_structure": "a calculated one from the Alexandria database"}, "ground_state": {"method": "r²SCAN", "program": "dft", "energy_above_hull_meV_per_atom": 8, "magnetic_order": "none"}, "run_times": {"this_property": ["r²SCAN single point with band energies (8 atoms, 120 k-points, bands at 91 k-points): 27 s on 4 vCPUs (Intel Xeon).", "r²SCAN single point with band energies, 4 runs (8 atoms, 120 k-points): from 8 s to 15 s (both of those: bands at 320 k-points) on 16 vCPUs (Intel Xeon), summing to 47 s.", "BoltzTraP2, band interpolation and Boltzmann transport (8 atoms, 2 bands, 603 irreducible k-points): 7 s on 4 vCPUs (AMD EPYC).", "Together these used 15 vCPU-minutes."]}}